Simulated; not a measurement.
{"material": "amorphous SiO₂/largely crystalline HfO₂ with an oxide layer of 75% Sn and 25% Ag", "family": "dipole layers between amorphous silica and largely crystalline hafnia", "design": {"dopant": "Sn", "codopant": "Ag", "share": 25}, "added_cations_1e14_per_cm2": {"Ag": 1.81, "Sn": 5.44}, "method": "Learned potentials made this structure. NEP89 quenched the two films, and PET-MAD relaxed them, and then, with every mass set to 25 u, melted the middle of the stack at 5000 K, held it at 3200 K for 4.5 ps, cooled it to 1400 K in 9 ps and then to 100 K, and relaxed it. r²SCAN at 500 eV (PAW, Γ point, dipole correction) then relaxed it for up to 12 steps, towards 0.12 eV/Å. Atoms tagged 0 stayed where the potentials put them, and those tagged 2 moved as one body. The undoped stacks' and crystalline oxides' values were calculated beforehand in the DFT code, with the same PAW files. A threshold shift is the vacuum step of a blank, which is the same stack with a layer of HfO₂, less this stack's.", "check_against_measurements": "This method missed its check: for six elements, differences between mean shifts were 0.32 V off, where 0.25 was allowed and predicting no change gives 0.44. That supports a large change's direction, and not its size. The other quantities are unchecked. No measured shift was compared for Ag. No measured shift was compared for Sn.", "limits": "There is no silicon channel, gate metal or fixed charge, and the layer was put at the interface by hand. The potentials have no explicit long-range electrostatics. PET-MAD's energies favour large dipoles more than r²SCAN's do, so it probably exaggerates differences between layers. The slab's free faces can set its gap. The melt's height is fixed by an assumed volume for each oxide, which the added thickness mostly repeats.", "note": "This is one small glass. Its step scatters from glass to glass by 0.6 to 1.2 V, depending on the layer, so only the mean of many is a prediction. A state's shares are as the DFT code divides it among the atoms, and another division would give other shares.", "zero_of_the_shifts": "The blank only adds HfO₂ to HfO₂, which should shift nothing, yet its vacuum step lies 0.26 ± 0.05 V from that of the stack with no layer, for an unknown cause. So the zero of these shifts is unsure by about that much, and those from the blank were mostly more negative than the measured ones. This layer's mean shift is negative from the blank and positive from the stack with no layer, so the calculation doesn't show which way it moves a threshold.", "threshold_shift_of_all_cells_V": {"mean": -0.268, "standard_error": 0.071, "cells": 116, "mean_from_the_stack_with_no_layer": 0.018}, "r2SCAN": {"vacuum_step_hafnia_less_silica_eV": -0.804, "slab_gap_eV": 2.661, "highest_filled_state_shares": {"Si": 0.0, "O": 0.43, "Hf": 0.01, "Sn": 0.01, "Ag": 0.54}, "lowest_empty_state_shares": {"Si": 0.04, "O": 0.57, "Hf": 0.05, "Sn": 0.3, "Ag": 0.05}, "threshold_shift_V": -1.278, "largest_force_left_eV_per_angstrom": 0.091, "dopants": {"Ag": {"effective_coordination_number": 3.87, "oxygen_bond_angstrom": 2.368, "share_of_its_oxygens_on_Si": 0.6, "share_of_its_oxygens_on_Hf": 0.4}, "Sn": {"effective_coordination_number": 5.11, "oxygen_bond_angstrom": 2.043, "share_of_its_oxygens_on_Si": 0.42, "share_of_its_oxygens_on_Hf": 0.54}}, "Si_O_Si_bridges": 40, "oxygens_on_one_Si": 16, "O_O_bonds": 0}, "structure_from_the_learned_potentials": {"cell_angstrom": [10.5, 10.5, 29.0], "elements": "Si Si Si O O Si O Si O O O O O Si O Si O Si O O O Si O O Si O O O O O Si Si Si O Si Si O Si O O O O Si O Si O O O O O Si Si O O O Si Si O O O Si O O Si O O O O O O O O Hf O O O Hf O O O O O O O O O O O Hf Hf O O O O Hf O Hf Hf Hf Hf Hf O O O O Hf O Hf O Hf Hf O O O O Hf O O Hf O Hf Hf Hf O O Hf Hf O Hf Hf O O O O Hf O O O O O O O O O O O O O Sn Ag O Ag O Sn O O O Sn Sn O Sn O O O Sn", "tags": "100000100111101010100010000011111100110000011010001111111110111101101000122212212212222111111221112121211212122211211122211221112212212111221221111111111111111111111", "positions_angstrom": [[4.272, 6.703, 11.853], [4.351, 6.326, 8.783], [2.448, 8.462, 7.934], [2.838, 4.144, 6.094], [7.627, 9.33, 5.236], [5.653, 1.527, 7.683], [4.81, 1.008, 8.994], [7.677, 0.293, 5.93], [6.146, 0.677, 6.364], [9.486, 5.223, 11.96], [8.154, 7.367, 12.255], [3.818, 6.651, 10.285], [3.313, 7.185, 13.04], [7.079, 5.138, 6.036], [7.227, 9.496, 11.045], [1.261, 4.443, 6.344], [2.864, 3.799, 10.167], [0.442, 7.311, 6.284], [2.861, 0.461, 10.698], [1.574, 8.473, 6.55], [0.241, 3.421, 5.542], [9.214, 2.897, 5.859], [0.335, 3.655, 10.221], [8.537, 1.519, 5.2], [8.112, 7.9, 5.866], [5.745, 7.101, 8.624], [7.882, 7.853, 7.487], [10.353, 6.924, 7.735], [0.419, 5.655, 15.044], [9.467, 10.253, 11.938], [0.046, 7.623, 9.225], [8.78, 9.957, 10.558], [8.086, 5.93, 11.433], [0.35, 6.392, 10.216], [7.291, 6.694, 8.476], [4.309, 4.074, 6.772], [5.625, 7.589, 11.934], [6.922, 8.482, 12.345], [3.362, 9.729, 8.282], [4.557, 2.524, 7.084], [8.149, 4.062, 5.475], [8.451, 0.153, 7.348], [8.473, 1.536, 8.217], [9.433, 8.711, 9.723], [3.182, 0.654, 9.145], [7.405, 5.312, 7.628], [1.402, 8.487, 9.162], [3.285, 7.091, 7.848], [7.002, 2.208, 8.286], [9.685, 7.836, 5.432], [2.482, 0.367, 12.298], [0.355, 5.044, 11.1], [8.033, 6.392, 9.87], [4.327, 5.084, 12.132], [0.161, 10.301, 17.659], [1.25, 9.612, 16.702], [7.392, 6.735, 16.912], [8.769, 0.874, 9.693], [0.849, 8.084, 16.361], [4.376, 4.826, 8.207], [3.016, 4.16, 11.779], [6.991, 4.789, 11.674], [3.88, 0.365, 13.131], [1.592, 3.386, 9.186], [0.984, 4.418, 7.963], [2.112, 1.87, 8.659], [1.488, 10.081, 15.108], [9.368, 2.627, 7.457], [1.828, 9.371, 12.542], [7.318, 6.586, 5.302], [1.026, 5.926, 5.706], [5.529, 4.662, 5.847], [6.382, 9.9, 19.571], [3.806, 6.374, 21.978], [6.293, 1.127, 23.737], [3.806, 9.873, 21.98], [1.028, 2.914, 19.57], [6.335, 6.374, 21.78], [1.088, 6.37, 21.801], [10.254, 4.697, 20.178], [6.292, 4.625, 23.734], [3.493, 1.12, 23.798], [3.227, 7.443, 15.746], [8.733, 8.121, 23.8], [1.047, 4.62, 23.757], [6.293, 8.13, 23.73], [9.062, 2.867, 21.986], [6.1, 7.719, 16.574], [9.578, 10.076, 19.282], [6.239, 6.144, 19.719], [10.484, 6.018, 17.989], [10.493, 3.314, 18.006], [8.488, 7.572, 15.983], [6.335, 9.881, 21.776], [2.344, 6.371, 23.381], [2.218, 4.71, 19.62], [0.982, 6.469, 19.691], [7.499, 9.593, 15.727], [10.18, 1.118, 22.28], [1.458, 6.162, 16.623], [7.586, 9.872, 23.365], [2.904, 4.799, 16.784], [1.089, 9.872, 21.8], [7.97, 2.745, 18.041], [5.317, 2.841, 17.926], [2.344, 2.869, 23.38], [2.777, 2.296, 18.646], [10.177, 4.618, 22.283], [7.578, 5.094, 16.788], [7.585, 6.371, 23.367], [2.344, 9.871, 23.381], [9.062, 9.87, 21.984], [7.896, 9.542, 18.2], [5.06, 9.784, 18.022], [6.337, 2.87, 21.778], [3.802, 4.277, 18.46], [1.2, 1.233, 12.824], [2.742, 9.796, 17.368], [7.585, 2.868, 23.367], [3.493, 8.121, 23.797], [4.924, 4.623, 22.261], [6.964, 2.773, 16.32], [9.003, 4.569, 18.391], [1.09, 2.865, 21.798], [3.808, 2.872, 21.982], [4.048, 1.073, 17.64], [4.13, 7.984, 17.542], [10.301, 8.221, 20.06], [4.923, 8.125, 22.259], [4.925, 1.123, 22.26], [7.747, 6.768, 18.528], [1.048, 8.122, 23.758], [8.731, 4.618, 23.798], [5.028, 4.518, 20.172], [10.178, 8.121, 22.283], [5.543, 3.67, 14.926], [5.24, 1.122, 19.962], [7.841, 0.822, 19.988], [1.049, 1.123, 23.758], [8.735, 1.118, 23.799], [8.189, 2.937, 14.819], [9.063, 6.37, 21.988], [3.492, 4.622, 23.796], [10.492, 1.2, 20.124], [6.558, 0.818, 16.131], [7.548, 4.474, 19.848], [5.477, 8.08, 20.066], [2.412, 7.202, 18.457], [4.463, 2.06, 14.01], [4.468, 5.63, 14.973], [7.682, 5.679, 14.145], [5.947, 1.121, 11.026], [3.196, 2.912, 12.739], [2.095, 8.223, 14.177], [6.877, 9.092, 13.83], [4.86, 6.129, 18.214], [3.814, 1.587, 15.815], [7.089, 3.88, 13.471], [9.358, 6.632, 14.369], [0.076, 8.071, 13.702], [6.735, 2.59, 19.711], [6.115, 2.222, 12.863], [9.118, 10.288, 14.984], [1.632, 4.992, 12.083], [0.002, 10.291, 13.571]]}, "structure_after_r2SCAN": {"cell_angstrom": [10.5, 10.5, 29.0], "elements": "Si Si Si O O Si O Si O O O O O Si O Si O Si O O O Si O O Si O O O O O Si Si Si O Si Si O Si O O O O Si O Si O O O O O Si Si O O O Si Si O O O Si O O Si O O O O O O O O Hf O O O Hf O O O O O O O O O O O Hf Hf O O O O Hf O Hf Hf Hf Hf Hf O O O O Hf O Hf O Hf Hf O O O O Hf O O Hf O Hf Hf Hf O O Hf Hf O Hf Hf O O O O Hf O O O O O O O O O O O O O Sn Ag O Ag O Sn O O O Sn Sn O Sn O O O Sn", "tags": "100000100111101010100010000011111100110000011010001111111110111101101000122212212212222111111221112121211212122211211122211221112212212111221221111111111111111111111", "positions_angstrom": [[4.346, 6.567, 11.785], [4.351, 6.326, 8.783], [2.448, 8.462, 7.934], [2.838, 4.144, 6.094], [7.627, 9.33, 5.236], [5.653, 1.527, 7.683], [4.784, 1.017, 8.975], [7.677, 0.293, 5.93], [6.146, 0.677, 6.364], [9.568, 5.168, 11.925], [8.219, 7.22, 12.223], [3.788, 6.607, 10.264], [3.435, 7.06, 12.977], [7.079, 5.138, 6.036], [7.272, 9.344, 10.985], [1.261, 4.443, 6.344], [2.892, 3.686, 10.113], [0.442, 7.311, 6.284], [2.761, 0.443, 10.606], [1.574, 8.473, 6.55], [0.241, 3.421, 5.542], [9.214, 2.897, 5.859], [0.36, 3.604, 10.194], [8.537, 1.519, 5.2], [8.112, 7.9, 5.866], [5.745, 7.101, 8.624], [7.882, 7.853, 7.487], [10.353, 6.924, 7.735], [0.617, 5.478, 14.657], [9.426, 10.229, 11.942], [0.066, 7.61, 9.22], [8.794, 9.933, 10.536], [8.133, 5.809, 11.353], [0.376, 6.359, 10.179], [7.291, 6.694, 8.476], [4.309, 4.074, 6.772], [5.729, 7.398, 11.811], [6.98, 8.324, 12.28], [3.362, 9.729, 8.282], [4.557, 2.524, 7.084], [8.149, 4.062, 5.475], [8.451, 0.153, 7.348], [8.473, 1.536, 8.217], [9.47, 8.706, 9.705], [3.159, 0.664, 9.084], [7.405, 5.312, 7.628], [1.422, 8.471, 9.168], [3.285, 7.091, 7.848], [7.002, 2.208, 8.286], [9.685, 7.836, 5.432], [2.47, 0.179, 12.2], [0.424, 5.007, 11.04], [8.084, 6.391, 9.836], [4.424, 4.944, 12.0], [0.315, 9.904, 17.468], [1.436, 9.289, 16.521], [7.589, 6.34, 16.649], [8.779, 0.856, 9.685], [1.053, 7.768, 16.088], [4.376, 4.826, 8.207], [3.061, 4.073, 11.716], [7.11, 4.59, 11.45], [3.927, 0.253, 12.916], [1.599, 3.344, 9.141], [0.984, 4.418, 7.963], [2.08, 1.85, 8.56], [1.592, 9.848, 14.964], [9.368, 2.627, 7.457], [1.904, 9.162, 12.395], [7.318, 6.586, 5.302], [1.026, 5.926, 5.706], [5.529, 4.662, 5.847], [6.506, 9.46, 19.256], [3.932, 5.924, 21.641], [6.419, 0.677, 23.4], [3.932, 9.423, 21.643], [1.215, 2.456, 19.252], [6.462, 5.924, 21.443], [1.215, 5.92, 21.464], [10.385, 4.244, 19.842], [6.418, 4.175, 23.398], [3.62, 0.67, 23.461], [3.376, 7.113, 15.571], [8.859, 7.672, 23.464], [1.174, 4.17, 23.42], [6.419, 7.68, 23.393], [9.189, 2.417, 21.649], [6.268, 7.286, 16.318], [9.717, 9.64, 19.046], [6.378, 5.689, 19.391], [10.663, 5.575, 17.631], [10.694, 2.848, 17.678], [8.666, 7.224, 15.756], [6.461, 9.431, 21.439], [2.471, 5.921, 23.044], [2.352, 4.273, 19.303], [1.12, 6.024, 19.363], [7.57, 9.288, 15.693], [10.306, 0.668, 21.944], [1.658, 5.796, 16.292], [7.712, 9.422, 23.028], [3.03, 4.392, 16.46], [1.216, 9.422, 21.463], [8.174, 2.298, 17.721], [5.511, 2.479, 17.66], [2.471, 2.419, 23.043], [2.97, 1.877, 18.367], [10.304, 4.168, 21.946], [7.797, 4.697, 16.522], [7.712, 5.921, 23.03], [2.471, 9.421, 23.044], [9.188, 9.42, 21.647], [8.044, 9.149, 17.883], [5.297, 9.361, 17.644], [6.464, 2.42, 21.441], [3.928, 3.856, 18.133], [1.222, 1.035, 12.804], [2.921, 9.45, 17.182], [7.712, 2.418, 23.03], [3.619, 7.671, 23.46], [5.05, 4.173, 21.924], [7.126, 2.436, 16.031], [9.215, 4.102, 18.082], [1.216, 2.415, 21.462], [3.934, 2.422, 21.645], [4.277, 0.669, 17.351], [4.302, 7.566, 17.331], [10.416, 7.763, 19.747], [5.049, 7.675, 21.922], [5.052, 0.673, 21.924], [7.894, 6.387, 18.269], [1.175, 7.672, 23.421], [8.858, 4.168, 23.462], [5.154, 4.085, 19.85], [10.305, 7.671, 21.946], [5.677, 3.421, 14.774], [5.37, 0.669, 19.595], [7.964, 0.391, 19.696], [1.176, 0.673, 23.421], [8.862, 0.668, 23.462], [8.28, 2.533, 14.45], [9.189, 5.92, 21.652], [3.618, 4.172, 23.459], [10.623, 0.771, 19.818], [6.566, 0.516, 15.971], [7.682, 4.029, 19.498], [5.546, 7.641, 19.69], [2.556, 6.789, 18.2], [4.464, 1.948, 13.844], [4.826, 5.489, 14.827], [7.77, 5.37, 13.947], [5.69, 0.534, 11.09], [3.121, 2.881, 12.751], [2.085, 7.972, 14.034], [6.894, 8.899, 13.759], [5.01, 5.672, 17.886], [3.88, 1.322, 15.604], [7.163, 3.602, 13.215], [9.454, 6.372, 14.085], [0.087, 7.925, 13.521], [6.893, 2.154, 19.373], [6.017, 2.106, 12.572], [9.167, 10.059, 14.971], [1.723, 4.983, 11.982], [0.017, 10.116, 13.54]]}, "run_times": ["melt and quench of 2 cells with the learned potential PET-MAD, 64 runs (165 atoms): 2,189 to 5,012 s each on 4 vCPUs (AMD EPYC, Intel Xeon).", "r²SCAN relaxation, 127 runs (165 atoms): 136 to 1,533 s each on 16 vCPUs (AMD EPYC, Intel Xeon).", "HSE06 single point, 4 runs (165 atoms): 758 to 1,166 s each on 16 vCPUs (Intel Xeon)."]}